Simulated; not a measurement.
{"material": "amorphous La₈₈Ti₁₂ oxide", "nominal_atomic_percent": {"La": 34.38, "O": 60.94, "Ti": 4.69}, "how_its_cells_were_made": "The learned potential PET-MAD-S 1.6 cooled 6 melts of about 99 atoms (starting temperature 3500 to 4000 K) at 78 to 89 K/ps, with its pressure corrected to DFT's, to 45% of their starting temperature, and then to 300 K in a few ps. VASP, in r²SCAN+rVV10 without spin, then relaxed each glass's atoms and volume at 0 K. Springs kept the hot anions from pairing. So fast a quench leaves more disorder than a real glass has, and the composition may really crystallise or unmix.", "cell": "Number 5 of 6. One cell's values scatter about the glass's.", "atoms_in_the_cell": {"La": 34, "O": 59, "Ti": 4}, "structure": {"method": "A learned potential's quench, last relaxed in r²SCAN+rVV10 by our DFT code.", "cubic_cell_side_angstrom": 11.617, "positions_angstrom": {"La": [[8.36, 2.61, 6.19], [4.99, 10.94, 9.65], [2.7, 2.68, 2.65], [9.03, 4.73, 10.95], [7.21, 7.91, 10.54], [8.22, 10.31, 7.74], [5.42, 0.82, 1.71], [5.61, 5.13, 8.19], [11.43, 8.41, 5.6], [10.63, 2.1, 1.44], [5.55, 4.6, 4.77], [5.26, 8.56, 2.43], [4.9, 8.52, 6.78], [9.15, 6.95, 1.88], [5.18, 0.96, 6.29], [7.93, 7.48, 5.04], [7.35, 1.98, 9.91], [1.72, 10.87, 7.91], [3.5, 2.66, 10.03], [5.14, 5.06, 0.84], [11.35, 8.05, 9.95], [9.34, 5.73, 7.53], [11.19, 2.83, 8.66], [2.38, 3.06, 6.4], [1.79, 6.13, 7.93], [11.12, 0.61, 5.16], [7.66, 10.99, 4.24], [10.77, 4.63, 4.17], [2.75, 6.41, 4.33], [2.73, 10.7, 3.92], [1.8, 11.02, 0.05], [0.94, 5.01, 0.3], [10.69, 10.16, 2.25], [7.85, 3.13, 2.71]], "O": [[1.99, 6.43, 2.0], [8.15, 11.41, 10.68], [6.85, 9.54, 5.93], [0.61, 3.6, 2.37], [11.05, 5.78, 8.88], [10.05, 6.88, 4.05], [3.02, 3.85, 0.47], [0.74, 1.4, 7.1], [9.92, 0.72, 8.96], [10.85, 0.04, 0.25], [6.26, 3.44, 6.73], [7.77, 6.18, 9.23], [0.99, 8.37, 7.82], [6.33, 9.16, 8.84], [4.04, 10.66, 7.34], [7.4, 6.08, 0.6], [1.05, 10.49, 5.66], [3.19, 0.61, 1.63], [0.28, 10.46, 9.79], [3.01, 9.34, 1.68], [1.78, 3.85, 8.72], [6.6, 0.5, 8.17], [8.04, 4.66, 4.6], [6.82, 1.67, 4.46], [5.42, 3.24, 2.35], [3.14, 9.46, 10.25], [1.94, 6.8, 10.53], [9.61, 4.61, 2.02], [6.29, 6.5, 6.32], [0.45, 8.92, 0.61], [8.27, 0.08, 2.01], [3.97, 2.25, 7.71], [0.84, 6.14, 5.65], [3.76, 8.53, 4.64], [3.17, 4.11, 4.3], [10.49, 3.77, 6.43], [5.36, 1.19, 10.99], [9.47, 9.42, 9.56], [3.15, 1.28, 4.88], [8.92, 9.11, 0.62], [2.67, 0.51, 9.89], [4.87, 7.36, 11.56], [0.44, 0.3, 2.87], [8.81, 3.53, 8.74], [8.9, 0.35, 6.11], [10.52, 6.47, 0.01], [4.09, 7.1, 8.75], [9.4, 8.03, 6.79], [5.09, 6.25, 3.09], [8.28, 2.7, 0.39], [11.13, 3.33, 11.09], [0.9, 8.74, 3.34], [9.99, 10.15, 4.38], [3.65, 5.41, 6.57], [9.83, 2.3, 3.84], [5.24, 10.81, 3.39], [5.55, 4.0, 10.24], [7.51, 8.62, 3.07], [6.12, 10.1, 0.51]], "Ti": [[10.19, 11.1, 10.18], [1.62, 8.2, 1.79], [3.52, 7.71, 10.36], [7.86, 10.58, 0.62]]}}, "density": {"method": "The volume that VASP's r²SCAN+rVV10 gave after the learned potential's quench.", "known_error": "It was 4% from the measured density (root mean square) in 45 oxide glasses and dense films.", "g_per_cm3": 6.2}, "thermal_conductivity": {"method": "Calculated by the harmonic theory of Allen and Feldman, in r²SCAN+rVV10 without spin, by our plane-wave PAW DFT code. That relaxed the cell's atoms again at its volume, to 0.003 eV/Å, and found its force constants by perturbation theory, at 500 eV and Γ. They were interpolated to 4×4×4 wavevectors, with the long-ranged forces of the Born charges. A mode's diffusivity sums its couplings to the others by the heat flux, and we gave that sum's delta function a Gaussian's standard deviation of 0.82 meV, which is four spacings of the lower half of the modes. The modes have Bose–Einstein statistics, and the structure is frozen at every temperature. Anharmonicity, the long free paths of sound waves, any electrons' heat and a film's interfaces are left out.", "known_error": "It usually reads low, and it failed its check on films. For about 55 bulk oxide glasses at room temperature, it gave a median 0.8 of the measured value, and 0.65 to 1.1 for eight in ten. About a quarter of those were measured as diffusivities, which we multiplied by our own heat capacities. For 19 oxide and nitride films the median was 0.8 too, but that range was 0.5 to 1.6, and it predicted the changes between one laboratory's films no better than assuming none. In–Zn and In–Ga–Zn oxides read 0.45 to 0.75, and no oxide of Hf or Zr could be checked. Other temperatures are nearly unchecked, and the cold values can be much lower still, as Si₃N₄'s was at 100 K.", "at_300_k_w_per_m_k": 0.765, "along_x_y_and_z_at_300_k_w_per_m_k": [0.734, 0.795, 0.766], "by_temperature_w_per_m_k": {"100 K": 0.456, "150 K": 0.593, "200 K": 0.678, "250 K": 0.731, "300 K": 0.765, "400 K": 0.805, "500 K": 0.825, "600 K": 0.837}}, "dielectric_response": {"method": "Perturbation theory in r²SCAN+rVV10 by our DFT code, on a shifted 2×2×2 mesh, with the ions' part from the harmonic modes at Γ. One soft mode can dominate that part in a cell.", "known_error": "These weren't themselves checked against measurements. In 356 oxide cells both constants were a median 2% above those of a method in VASP, whose static constant erred by about 25% against measured oxides. That one was 1.6 to 1.8 times too high for five of nine films with much La or Zr, and only 0.4 to 0.6 of the four highest measured constants, those of Nb₂O₅, SrTa₂O₆, LaLuO₃ and a bismuth borate.", "electronic_dielectric_constant": 4.42, "static_dielectric_constant": 27.7, "mean_born_charges_e": {"La": 4.11, "O": -2.63, "Ti": 3.82}}, "run_times": ["r²SCAN+rVV10 relaxation, perturbation theory with a field and Allen–Feldman sums in our DFT code (97 atoms): 683 s on 16 vCPUs (AMD EPYC)."]}